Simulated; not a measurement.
{"formula": "MnW(PO4)2", "space_group": "P2_1/m", "property": "infrared spectrum", "method": {"name": "r²SCAN+U (U = 1.7 eV on Mn and 3 eV on W), from the harmonic vibrations at Γ and the Born charges, with those charges from Berry phases, and with the electronic permittivity in HSE06", "program": "dft", "known_error": "In our tests of r²SCAN on 200 measured infrared and Raman lines of 41 crystals, half of the frequencies were within 1.6% and nine in ten within 7%, soft ones worst, but no intensity was compared with a measurement; none of those tests was on a magnet."}, "notes": ["In our tests HSE06's electronic permittivity was 5% below the measured one in MnO, and 7 to 25% below PBEsol+U's in four oxides.", "By symmetry, the optical modes are 22Ag + 14Bg, seen in Raman spectra alone; and 13Au + 20Bu, seen in infrared spectra alone.", "Only a few kinds of bond are examined in naming a mode's motion, so it may also stretch others.", "The lines are at their harmonic, transverse frequencies. Stability away from Γ wasn't calculated. Intensities are areas, averaged over directions and for a mole of the formula as it's written. A relative one has the largest as 100, and is null where symmetry forbids the line. Brackets give the direction of the field that is absorbed. Only the main shares of the kinetic energy are given.", "The values leave out spin–orbit coupling.", "The remaining notes are on the crystal's structure and ground state.", "The gap in r²SCAN+U may be too narrow, but a U on Mo or W can also open a gap in a crystal that is really a metal.", "The magnetic orders were compared without spin–orbit coupling, which is strong on W, and can change which is lowest.", "r²SCAN+U can choose the wrong magnetic order, or give one to a crystal that really has none."], "caution": "Some of these results are doubtful; see the notes after them.", "structure": {"cell": {"a": 4.919, "b": 5.934, "c": 10.066, "beta": 92.6}, "sites": [["Mn", "2e", 0.0707, 0.25, 0.2234], ["W", "2e", 0.4265, 0.25, 0.7168], ["P", "2e", 0.6079, 0.25, 0.4169], ["P", "2e", 0.8658, 0.25, 0.9046], ["O", "2e", 0.1616, 0.25, 0.8685], ["O", "2e", 0.3043, 0.25, 0.3978], ["O", "2e", 0.6996, 0.25, 0.5631], ["O", "2e", 0.8369, 0.25, 0.0514], ["O", "4f", 0.2953, 0.5531, 0.1695], ["O", "4f", 0.2607, 0.5449, 0.6578]], "relaxed_in": "r²SCAN+U (U = 1.7 eV on Mn and 3 eV on W)", "starting_structure": "a calculated one from the Materials Project"}, "values": {"infrared_active_lines": 33, "strongest_line_cm-1": 1075, "its_intensity_km_per_mol": 1833, "total_intensity_km_per_mol": 9487, "highest_polar_longitudinal_frequency_cm-1": 1294, "lines": [{"frequency_cm-1": 57, "symmetry": "Ag", "relative_intensity": null, "raman_active": true, "kinetic_energy": "W 45%, O 30%"}, {"frequency_cm-1": 72, "symmetry": "Bg", "relative_intensity": null, "raman_active": true, "kinetic_energy": "W 56%, Mn 18%, O 18%"}, {"frequency_cm-1": 105, "symmetry": "Bg", "relative_intensity": null, "raman_active": true, "kinetic_energy": "O 57%, Mn 28%"}, {"frequency_cm-1": 113, "symmetry": "Au (∥ b)", "relative_intensity": 0, "raman_active": false, "kinetic_energy": "O 40%, Mn 24%, P 20%"}, {"frequency_cm-1": 115, "symmetry": "Ag", "relative_intensity": null, "raman_active": true, "kinetic_energy": "W 60%, O 26%"}, {"frequency_cm-1": 131, "symmetry": "Bu (⊥ b)", "relative_intensity": 2, "raman_active": false, "kinetic_energy": "Mn 47%, O 30%, W 19%"}, {"frequency_cm-1": 136, "symmetry": "Ag", "relative_intensity": null, "raman_active": true, "kinetic_energy": "Mn 52%, O 22%, W 16%"}, {"frequency_cm-1": 149, "symmetry": "Ag", "relative_intensity": null, "raman_active": true, "kinetic_energy": "Mn 64%, O 25%"}, {"frequency_cm-1": 149, "symmetry": "Bg", "relative_intensity": null, "raman_active": true, "kinetic_energy": "O 81%", "motion": "turns PO₄ groups"}, {"frequency_cm-1": 155, "symmetry": "Bu (⊥ b)", "relative_intensity": 1, "raman_active": false, "kinetic_energy": "Mn 51%, O 25%"}, {"frequency_cm-1": 158, "symmetry": "Au (∥ b)", "relative_intensity": 7, "raman_active": false, "kinetic_energy": "O 52%, Mn 41%"}, {"frequency_cm-1": 167, "symmetry": "Au (∥ b)", "relative_intensity": 2, "raman_active": false, "kinetic_energy": "O 74%, W 19%"}, {"frequency_cm-1": 177, "symmetry": "Bg", "relative_intensity": null, "raman_active": true, "kinetic_energy": "O 74%", "motion": "turns PO₄ groups"}, {"frequency_cm-1": 197, "symmetry": "Au (∥ b)", "relative_intensity": 4, "raman_active": false, "kinetic_energy": "O 85%", "motion": "turns PO₄ groups"}, {"frequency_cm-1": 197, "symmetry": "Bg", "relative_intensity": null, "raman_active": true, "kinetic_energy": "O 58%, Mn 27%, P 15%"}, {"frequency_cm-1": 197, "symmetry": "Ag", "relative_intensity": null, "raman_active": true, "kinetic_energy": "O 67%, P 25%", "motion": "shifts PO₄ groups"}, {"frequency_cm-1": 204, "symmetry": "Bu (⊥ b)", "relative_intensity": 1, "raman_active": false, "kinetic_energy": "O 58%, P 20%, Mn 19%", "motion": "shifts PO₄ groups"}, {"frequency_cm-1": 223, "symmetry": "Ag", "relative_intensity": null, "raman_active": true, "kinetic_energy": "O 55%, W 25%"}, {"frequency_cm-1": 224, "symmetry": "Bg", "relative_intensity": null, "raman_active": true, "kinetic_energy": "O 78%, P 21%", "motion": "shifts PO₄ groups"}, {"frequency_cm-1": 230, "symmetry": "Au (∥ b)", "relative_intensity": 0, "raman_active": false, "kinetic_energy": "O 95%", "motion": "turns PO₄ groups"}, {"frequency_cm-1": 234, "symmetry": "Bu (⊥ b)", "relative_intensity": 6, "raman_active": false, "kinetic_energy": "O 46%, W 35%, P 15%"}, {"frequency_cm-1": 261, "symmetry": "Ag", "relative_intensity": null, "raman_active": true, "kinetic_energy": "O 70%, P 16%"}, {"frequency_cm-1": 270, "symmetry": "Bu (⊥ b)", "relative_intensity": 0, "raman_active": false, "kinetic_energy": "O 53%, P 28%, Mn 15%", "motion": "shifts PO₄ groups"}, {"frequency_cm-1": 274, "symmetry": "Bu (⊥ b)", "relative_intensity": 7, "raman_active": false, "kinetic_energy": "O 73%, W 18%"}, {"frequency_cm-1": 301, "symmetry": "Ag", "relative_intensity": null, "raman_active": true, "kinetic_energy": "O 66%, P 18%"}, {"frequency_cm-1": 304, "symmetry": "Bg", "relative_intensity": null, "raman_active": true, "kinetic_energy": "O 86%"}, {"frequency_cm-1": 310, "symmetry": "Au (∥ b)", "relative_intensity": 5, "raman_active": false, "kinetic_energy": "O 86%"}, {"frequency_cm-1": 315, "symmetry": "Ag", "relative_intensity": null, "raman_active": true, "kinetic_energy": "O 60%, W 17%, P 15%"}, {"frequency_cm-1": 328, "symmetry": "Bg", "relative_intensity": null, "raman_active": true, "kinetic_energy": "O 93%"}, {"frequency_cm-1": 332, "symmetry": "Bu (⊥ b)", "relative_intensity": 23, "raman_active": false, "kinetic_energy": "O 69%"}, {"frequency_cm-1": 347, "symmetry": "Au (∥ b)", "relative_intensity": 0, "raman_active": false, "kinetic_energy": "O 87%"}, {"frequency_cm-1": 352, "symmetry": "Ag", "relative_intensity": null, "raman_active": true, "kinetic_energy": "O 61%, Mn 23%"}, {"frequency_cm-1": 360, "symmetry": "Bu (⊥ b)", "relative_intensity": 7, "raman_active": false, "kinetic_energy": "O 69%, Mn 20%"}, {"frequency_cm-1": 362, "symmetry": "Bg", "relative_intensity": null, "raman_active": true, "kinetic_energy": "O 89%", "motion": "bends PO₄ groups"}, {"frequency_cm-1": 371, "symmetry": "Au (∥ b)", "relative_intensity": 5, "raman_active": false, "kinetic_energy": "O 92%", "motion": "bends PO₄ groups"}, {"frequency_cm-1": 445, "symmetry": "Au (∥ b)", "relative_intensity": 19, "raman_active": false, "kinetic_energy": "O 96%", "motion": "bends PO₄ groups"}, {"frequency_cm-1": 447, "symmetry": "Bg", "relative_intensity": null, "raman_active": true, "kinetic_energy": "O 95%", "motion": "bends PO₄ groups"}, {"frequency_cm-1": 490, "symmetry": "Ag", "relative_intensity": null, "raman_active": true, "kinetic_energy": "O 92%", "motion": "bends PO₄ groups"}, {"frequency_cm-1": 506, "symmetry": "Bu (⊥ b)", "relative_intensity": 8, "raman_active": false, "kinetic_energy": "O 78%, P 20%", "motion": "bends PO₄ groups"}, {"frequency_cm-1": 513, "symmetry": "Au (∥ b)", "relative_intensity": 0, "raman_active": false, "kinetic_energy": "O 56%, P 38%", "motion": "bends PO₄ groups"}, {"frequency_cm-1": 513, "symmetry": "Ag", "relative_intensity": null, "raman_active": true, "kinetic_energy": "O 87%", "motion": "bends PO₄ groups"}, {"frequency_cm-1": 515, "symmetry": "Bu (⊥ b)", "relative_intensity": 11, "raman_active": false, "kinetic_energy": "O 98%", "motion": "bends PO₄ groups"}, {"frequency_cm-1": 549, "symmetry": "Bg", "relative_intensity": null, "raman_active": true, "kinetic_energy": "O 66%, P 30%", "motion": "bends PO₄ groups"}, {"frequency_cm-1": 553, "symmetry": "Au (∥ b)", "relative_intensity": 19, "raman_active": false, "kinetic_energy": "O 83%, P 17%", "motion": "bends PO₄ groups"}, {"frequency_cm-1": 557, "symmetry": "Ag", "relative_intensity": null, "raman_active": true, "kinetic_energy": "O 72%, P 24%", "motion": "bends PO₄ groups"}, {"frequency_cm-1": 560, "symmetry": "Bu (⊥ b)", "relative_intensity": 2, "raman_active": false, "kinetic_energy": "O 75%, P 24%", "motion": "bends PO₄ groups"}, {"frequency_cm-1": 569, "symmetry": "Bu (⊥ b)", "relative_intensity": 0, "raman_active": false, "kinetic_energy": "O 74%, P 22%", "motion": "bends PO₄ groups"}, {"frequency_cm-1": 574, "symmetry": "Bg", "relative_intensity": null, "raman_active": true, "kinetic_energy": "O 84%", "motion": "bends PO₄ groups"}, {"frequency_cm-1": 576, "symmetry": "Ag", "relative_intensity": null, "raman_active": true, "kinetic_energy": "O 76%, P 22%", "motion": "bends PO₄ groups"}, {"frequency_cm-1": 655, "symmetry": "Bu (⊥ b)", "relative_intensity": 28, "raman_active": false, "kinetic_energy": "O 78%, P 21%", "motion": "bends PO₄ groups"}, {"frequency_cm-1": 656, "symmetry": "Ag", "relative_intensity": null, "raman_active": true, "kinetic_energy": "O 75%, P 24%", "motion": "bends PO₄ groups"}, {"frequency_cm-1": 666, "symmetry": "Bu (⊥ b)", "relative_intensity": 17, "raman_active": false, "kinetic_energy": "O 73%, P 25%", "motion": "bends PO₄ groups"}, {"frequency_cm-1": 692, "symmetry": "Ag", "relative_intensity": null, "raman_active": true, "kinetic_energy": "O 78%, P 20%", "motion": "bends PO₄ groups"}, {"frequency_cm-1": 834, "symmetry": "Au (∥ b)", "relative_intensity": 87, "raman_active": false, "kinetic_energy": "O 62%, P 38%", "motion": "stretches P–O antisymmetrically"}, {"frequency_cm-1": 843, "symmetry": "Bg", "relative_intensity": null, "raman_active": true, "kinetic_energy": "O 58%, P 41%", "motion": "stretches P–O antisymmetrically"}, {"frequency_cm-1": 890, "symmetry": "Au (∥ b)", "relative_intensity": 28, "raman_active": false, "kinetic_energy": "O 62%, P 37%", "motion": "stretches P–O antisymmetrically"}, {"frequency_cm-1": 897, "symmetry": "Bg", "relative_intensity": null, "raman_active": true, "kinetic_energy": "O 61%, P 39%", "motion": "stretches P–O antisymmetrically"}, {"frequency_cm-1": 929, "symmetry": "Bu (⊥ b)", "relative_intensity": 18, "raman_active": false, "kinetic_energy": "O 90%", "motion": "stretches P–O"}, {"frequency_cm-1": 938, "symmetry": "Ag", "relative_intensity": null, "raman_active": true, "kinetic_energy": "O 88%", "motion": "stretches P–O"}, {"frequency_cm-1": 942, "symmetry": "Ag", "relative_intensity": null, "raman_active": true, "kinetic_energy": "O 86%", "motion": "stretches P–O"}, {"frequency_cm-1": 943, "symmetry": "Bu (⊥ b)", "relative_intensity": 4, "raman_active": false, "kinetic_energy": "O 93%", "motion": "stretches P–O"}, {"frequency_cm-1": 1048, "symmetry": "Ag", "relative_intensity": null, "raman_active": true, "kinetic_energy": "O 69%, P 31%", "motion": "stretches P–O antisymmetrically"}, {"frequency_cm-1": 1075, "symmetry": "Bu (⊥ b)", "relative_intensity": 100, "raman_active": false, "kinetic_energy": "O 66%, P 34%", "motion": "stretches P–O antisymmetrically"}, {"frequency_cm-1": 1093, "symmetry": "Ag", "relative_intensity": null, "raman_active": true, "kinetic_energy": "O 75%, P 25%", "motion": "stretches P–O antisymmetrically"}, {"frequency_cm-1": 1106, "symmetry": "Bu (⊥ b)", "relative_intensity": 34, "raman_active": false, "kinetic_energy": "O 74%, P 26%", "motion": "stretches P–O antisymmetrically"}, {"frequency_cm-1": 1157, "symmetry": "Ag", "relative_intensity": null, "raman_active": true, "kinetic_energy": "O 61%, P 39%", "motion": "stretches P–O antisymmetrically"}, {"frequency_cm-1": 1167, "symmetry": "Bu (⊥ b)", "relative_intensity": 50, "raman_active": false, "kinetic_energy": "O 59%, P 41%", "motion": "stretches P–O antisymmetrically"}, {"frequency_cm-1": 1189, "symmetry": "Ag", "relative_intensity": null, "raman_active": true, "kinetic_energy": "O 59%, P 41%", "motion": "stretches P–O antisymmetrically"}, {"frequency_cm-1": 1261, "symmetry": "Bu (⊥ b)", "relative_intensity": 20, "raman_active": false, "kinetic_energy": "O 58%, P 42%", "motion": "stretches P–O antisymmetrically"}]}, "ground_state": {"method": "r²SCAN+U", "program": "dft", "energy_above_hull_meV_per_atom": 56, "magnetic_order": "antiferromagnetic"}, "notes_on_the_results": {"notes": ["The second strongest line, at 834 cm⁻¹, is 87% as strong as the strongest, so a small error could make them change places.", "The Born charges, as means over directions and each element's atoms, are 2.55 for Mn, 4.42 for W, 3.74 for P and −1.81 for O. A line's dipole needn't follow from the mean Born charges, since their principal values run from 2.41 to 4.55 for P and from −3.64 to −0.83 for O.", "The remaining notes are on the crystal's structure and ground state.", "The lowest calculated mixture of competing phases rests on the fitted energy of W, with which that metal's compounds are usually off by 0.1 eV for each of its atoms, and seldom by over 0.3. Alloys and other metal-rich compounds of W are left out in r²SCAN+U, and one of them might lower the mixture."]}, "run_times": {"this_property": ["r²SCAN+U finite-difference Γ-point phonons with their ground state (24 atoms, 48 k-points, spin-polarised): 15 min on 16 vCPUs (AMD EPYC).", "r²SCAN+U single point with Berry-phase polarisation, 45 runs (24 atoms, 90 k-points, spin-polarised): 21 to 59 s each on 16 vCPUs, summing to 24 min.", "HSE06 single point (24 atoms, 18 k-points, spin-polarised): 3.8 min on 16 vCPUs (AMD EPYC).", "HSE06 DFPT permittivity and Born charges with their ground state (24 atoms, 18 k-points, further k-points of its own for the field's response, spin-polarised): 4.2 min on 32 vCPUs (AMD EPYC).", "Together these used 14 vCPU-hours."]}}